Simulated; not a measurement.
{"formula": "NbNi2Pt8", "space_group": "C2/m", "property": "electric field gradients and quadrupole couplings", "method": {"name": "r²SCAN", "program": "our DFT code", "known_error": "These runs use our DFT code's usual PAW data, as the ground state did."}, "notes": ["The gradients are for atoms at rest. Vzz is the tensor's principal value of largest size. A coupling is the size of eQVzz/h, for the isotope's tabulated quadrupole moment Q (Stone, IAEA, INDC(NDS)-0833, 2021). A site's number counts its element's sites in the structure's order.", "Spin–orbit coupling is left out, which can move the gradients at and beside Pt. In our tests it moved some heavy elements' by next to nothing, and Bi's in Bi₂Se₃ by over half.", "The gradients are those of the magnetic state, whose order, uneven filling of the orbitals or slight distortion can give a site a gradient or an asymmetry that the structure's symmetry forbids. Where it makes a site's atoms differ, the largest is given. An NQR line leaves out the hyperfine field of that order, which would split it.", "The remaining notes are on the crystal's structure and ground state.", "r²SCAN can give a metal moments that are too large, or that the real one lacks, and can choose the wrong order."], "caution": "Some of these results are doubtful; see the notes after them.", "structure": {"cell": {"a": 13.951, "b": 3.921, "c": 6.189, "beta": 106.46}, "sites": [["Nb", "2a", 0, 0, 0], ["Ni", "4i", 0.2772, 0, 0.3661], ["Pt", "4i", 0.0997, 0, 0.4511], ["Pt", "4i", 0.1828, 0, 0.9192], ["Pt", "4i", 0.3621, 0, 0.812], ["Pt", "4i", 0.4526, 0, 0.2747]], "relaxed_in": "r²SCAN", "starting_structure": "a calculated one from the Alexandria database"}, "values": {"sites": {"Nb": {"Vzz_1e21_V_per_m2": -1.56, "asymmetry": 0.44, "isotope": "93Nb", "quadrupole_coupling_size_MHz": 12.1, "highest_NQR_line_MHz": 1.98}, "Ni": {"Vzz_1e21_V_per_m2": -3.89, "asymmetry": 0.52, "isotope": "61Ni", "quadrupole_coupling_size_MHz": 15.2, "highest_NQR_line_MHz": 7.94}, "Pt1": {"Vzz_1e21_V_per_m2": 5.65, "asymmetry": 0.21, "Vzz_axis": "at 48° to its shortest bond (to Ni)"}, "Pt2": {"Vzz_1e21_V_per_m2": 3.08, "asymmetry": 0.18, "Vzz_axis": "at 63° to its shortest bond (to Ni)"}, "Pt3": {"Vzz_1e21_V_per_m2": -9.09, "asymmetry": 0.51, "Vzz_axis": "at 41° to its shortest bond (to Ni)"}, "Pt4": {"Vzz_1e21_V_per_m2": -4.14, "asymmetry": 0.35, "Vzz_axis": "at 51° to its shortest bond (to Ni)"}}}, "ground_state": {"method": "r²SCAN", "program": "our DFT code", "energy_above_hull_meV_per_atom": 47, "magnetic_order": "ferromagnetic", "kind_of_order_is_decided_in_this_method": false}, "notes_on_the_results": {"notes": ["By Löwdin's projections in our DFT code, Pt1's d orbitals hold 9.01 electrons, and dxy + dx²−y² − (dxz + dyz)/2 − dz² is 0.00, with z along the axis of Vzz; Pt3's d orbitals hold 8.96 electrons, and dxy + dx²−y² − (dxz + dyz)/2 − dz² is 0.00, with z along the axis of Vzz; Pt4's d orbitals hold 8.95 electrons, and dxy + dx²−y² − (dxz + dyz)/2 − dz² is −0.01, with z along the axis of Vzz. These counts move charge from anions to cations, so they compare only between sites with like neighbours, and to about 0.03 electron. A positive imbalance makes Vzz more positive, but uneven p orbitals, which aren't counted, often outweigh it.", "The gradient at Pt1, Pt2, Pt3 and Pt4 is what is left of large parts that cancel.", "The gradient at Ni is less sure than the known error says. In our repeats of gradients over 0.3 × 10²¹ V/m² that passed our other checks, our DFT code's and VASP's sizes differed by over a quarter at 17 of 48 sites of Ni, against 4% of the sites of most other elements.", "At Nb and Ni, a coarser mesh of k-points may change the gradient by up to a quarter, or by 0.04 × 10²¹ V/m² where it is small.", "We haven't compared a gradient at Pt1, Pt2, Pt3 and Pt4 with measurement, so the known error doesn't cover it.", "The remaining notes are on the crystal's structure and ground state.", "The magnetic order is undecided, since the lowest states are too close to rank with confidence."]}, "run_times": {"this_property": ["Our DFT code, r²SCAN single point with electric field gradients (11 atoms, 1,280 k-points, spin-polarised): 3.9 min on 16 vCPUs (Intel Xeon).", "Our DFT code, r²SCAN single point with electric field gradients on a coarser k-mesh as a check (11 atoms, 600 k-points, spin-polarised): 82 s on 16 vCPUs (Intel Xeon).", "Our DFT code, r²SCAN single point (11 atoms, 640 k-points, spin-polarised): 85 s on 16 vCPUs (AMD EPYC).", "Together these used 1.8 vCPU-hours."]}}